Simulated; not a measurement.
{"formula": "Ti2NiCu", "space_group": "Pmm2", "property": "magnetic ground state among collinear orders", "method": {"name": "r²SCAN", "program": "dft", "known_error": "On metals with no moment on V to Ni or in an f shell in our tests, it told rightly whether a magnet has a net moment or is an antiferromagnet in 4 of 7, gave moments to 7 of 18 that have no magnetic order, and made weak magnets' moments several times too large. Its competing phases and elements may have used any of our builds. Put on one zero, their energies agreed within 0.13 meV per atom in nine of ten, but about one magnetic run in fifty ended in another state."}, "notes": ["The moments are spins alone, and a site's is that within a sphere whose radius is about 0.4 of its atom's shortest bond.", "A label such as Ti1 counts that element's sites, in the structure's order.", "Plain r²SCAN's moments in the antiferromagnetic metals that we tested were about right where the measured ones are large, but 1 to 2 μB too high where those are about 2 μB or less. Plain r²SCAN also gives moments, small or large, to many metals that have no magnetic order."], "caution": "Some of these results are doubtful; see the notes after them.", "values": {"magnetic_order": "antiferromagnetic", "kind_of_order_is_decided_in_this_method": false, "net_moment_μB_per_formula_unit": 0.0, "site_moments_μB": {"Ti1": [0.36, -0.36], "Ti2": [0.28, -0.28], "Ni": [0.3, -0.3]}, "list_of_orders": [{"order": "the ground state's order (spins opposed in none of the Ni–Ti2 pairs at 2.60 Å, all of the Ni–Ti1 pairs at 2.83 Å, all of the Ti1–Ti2 pairs at 2.90 Å and none at 3.43 Å)", "energy_meV_per_magnetic_atom": -1.1}, {"order": "parallel spins", "energy_meV_per_magnetic_atom": 0}, {"order": "spins opposed in half of the Ti1–Ti2 pairs at 2.90 Å and half at 3.43 Å (0.1 μB on Ni)", "energy_meV_per_magnetic_atom": 0.1}]}, "structure": {"cell": {"a": 2.738, "b": 4.306, "c": 4.636}, "sites": [["Ti", "1a", 0, 0, 0], ["Ti", "1b", 0, 0.5, 0.4221], ["Ni", "1c", 0.5, 0, 0.5337], ["Cu", "1d", 0.5, 0.5, 0.8889]], "relaxed_in": "r²SCAN", "starting_structure": "a calculated one from the Materials Project"}, "ground_state": {"method": "r²SCAN", "program": "dft", "energy_above_hull_meV_per_atom": 50}, "notes_on_the_results": {"notes": ["By their coarse meshes of k-points, the list's energies can be several meV off.", "Learned potentials relaxed some other structures of this formula and put them higher, and DFT didn't calculate them, so one may still be lower.", "The magnetic order is undecided, since the lowest states are too close to rank with confidence. One of them has a net moment of 1.0 μB per formula unit, and the values are for another. Spins are parallel out to 2.74 Å, and opposed in all of the Ni–Ti1 pairs at 2.83 Å and in all of the Ti1–Ti2 pairs at 2.91 Å. The spins form (001) layers 2.2 to 2.4 Å apart, two up and two down. DFT often gives a metal weak moments that the real one lacks, so this one's may not be real.", "This is the lowest state found from 19 collinear starts. The list's distances and energies, per Ti or Ni atom, are from rougher runs with fewer k-points, on the structure relaxed from parallel spins. With the two compared states relaxed and with the full k-points, this state lies 1.6 meV per Ti or Ni atom below parallel spins. The list leaves out further states, from +0.8 up."]}}